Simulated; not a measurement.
{"formula": "C4H10CdCl4F6N2", "space_group": "C2/c", "property": "band gap", "method": {"name": "HSE06, without phonons or spin–orbit coupling, but for the values that name the coupling", "program": "dft"}, "structure": {"cell": {"a": 24.535, "b": 7.187, "c": 7.309, "beta": 87.7}, "sites": [["N", "8f", 0.1491, 0.2249, 0.4721], ["H", "8f", 0.094, 0.2208, 0.7002], ["H", "8f", 0.103, 0.4422, 0.5934], ["H", "8f", 0.1506, 0.2569, 0.3338], ["H", "8f", 0.1519, 0.0807, 0.482], ["H", "8f", 0.1831, 0.2826, 0.5305], ["Cd", "4c", 0.25, 0.25, 0], ["C", "8f", 0.05, 0.2609, 0.4556], ["C", "8f", 0.0991, 0.2933, 0.5697], ["Cl", "8f", 0.1459, 0.2088, 0.0286], ["Cl", "8f", 0.2374, 0.442, 0.6951], ["F", "8f", 0.004, 0.2997, 0.5518], ["F", "8f", 0.0471, 0.0843, 0.3962], ["F", "8f", 0.0521, 0.3708, 0.3061]], "relaxed_in": "r²SCAN+rVV10", "starting_structure": "a measured one from the Crystallography Open Database"}, "values": {"band_gap_eV": 5.17, "gap_type": "direct", "valence_top_at": "Γ", "conduction_bottom_at": "Γ", "least_direct_gap_eV": 5.17, "band_gap_with_spin_orbit_eV": 5.17}, "ground_state": {"method": "r²SCAN+rVV10", "program": "dft", "energy_above_hull_meV_per_atom": 91, "band_gap_eV": 4.38, "magnetic_order": "none"}, "notes_on_the_results": {"notes": ["Spin–orbit coupling doesn't change the gap in r²SCAN on this structure, and so is taken not to change HSE06's.", "The remaining notes are on the crystal's structure and ground state.", "Its volume ends 7% smaller than in the measured structure from which it began. The calculation leaves out thermal and zero-point expansion."], "on_the_method": {"known_error": "In our tests on ten ionic halides to which it gave 4 to 6 eV, HSE06 was 1.1 to 2.6 eV narrower than the measured band gap."}}, "run_times": {"this_property": ["HSE06 single point with band energies (54 atoms, 9 k-points, bands at 5 k-points): 35 s on 16 vCPUs (AMD EPYC).", "r²SCAN single point, 2 runs (54 atoms): 10 s (25 k-points) and 16 s (72 k-points) on 16 vCPUs (AMD EPYC).", "r²SCAN single point with band energies, 2 runs (54 atoms, 25 k-points): 14 s (bands at 12 k-points) and 18 s (bands at 48 k-points) on 16 vCPUs (AMD EPYC).", "r²SCAN+SOC single point with band energies (54 atoms, 25 k-points, with a search for the band edges over many further k-points): 45 s on 16 vCPUs (AMD EPYC).", "Together these used 37 vCPU-minutes.", "Of these, the runs added for a study of the band edges with spin–orbit coupling (methods run: r²SCAN, r²SCAN+SOC) used 27 vCPU-minutes.", "A calculation may also rest on runs that weren't added for it."]}}